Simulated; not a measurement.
{"formula": "Mg2SnO4", "space_group": "P4_122", "property": "band gap under pressure", "method": {"name": "r²SCAN, from cells of slightly less and more volume with the shape and atoms relaxed, at 0 K", "program": "dft", "known_error": "In our tests of r²SCAN on nine mostly stiff crystals without moments, the gap's dE/d ln V was on average 1.0 eV from the measured one and its dE/dP 7 meV per GPa, though a soft crystal's error per GPa can be many times that."}, "notes": ["The slopes leave out spin–orbit coupling, which can change them.", "The remaining notes are on the crystal's structure and ground state.", "The gap in r²SCAN is typically 20 to 30% too narrow, by our tests."], "values": {"gap_slope_with_pressure_meV_per_GPa": 40.1, "gap_slope_with_log_volume_eV": -5.9, "least_direct_gap_slope_with_log_volume_eV": -6.33, "hydrostatic_bulk_modulus_GPa": 147}, "structure": {"cell": {"a": 6.113, "c": 8.635}, "sites": [["Mg", "4a", 0, 0.2326, 0], ["Mg", "4c", 0.251, 0.251, 0.375], ["Sn", "4b", 0.5, 0.2343, 0], ["O", "8d", 0.0132, 0.2532, 0.7578], ["O", "8d", 0.2552, 0.4782, 0.9905]], "relaxed_in": "r²SCAN", "starting_structure": "a calculated one from the Alexandria database"}, "ground_state": {"method": "r²SCAN", "program": "dft", "energy_above_hull_meV_per_atom": 0, "band_gap_eV": 3.77, "band_gap_with_spin_orbit_eV": 3.77, "magnetic_order": "none"}, "notes_on_the_results": {"notes": ["With 2% less and more volume (steps of 0.02 in ln V), and the shape and atoms relaxed, the pressure changes by +3.06 and −2.81 GPa, which is a bulk modulus of 147 GPa. Each 1% of volume changes a by 0.34% and c by 0.32%.", "The r²SCAN gap changes by +119 meV when squeezed and by −117 meV when stretched, so dE/d ln V is −5.90 eV and dE/dP is 40.1 meV per GPa.", "The least direct gap changes by +127 meV when squeezed and by −126 meV when stretched, so its dE/d ln V is −6.33 eV and its dE/dP is 43.1 meV per GPa."]}, "run_times": {"this_property": ["r²SCAN relaxation in a fixed cell, 5 runs (28 atoms, 108 k-points): from 14 s (1 step) to 32 s (5 steps) on 16 vCPUs (AMD EPYC), summing to 1.8 min.", "r²SCAN single point with band energies, 3 runs (28 atoms, 36 k-points, bands at 16 k-points): 25 s each on 4 vCPUs (AMD EPYC), summing to 75 s.", "Together these used 34 vCPU-minutes."]}}